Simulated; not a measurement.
{"series": "CCHCHCHCO* → CCHCHCHC* + O*, on the clean faces of conductors", "what_changes": "the face", "about": "These values are gathered from the members' own records, and the series may have further members that aren't given here. A pair of members is compared in the methods that have both. The methods disagree on it if two put it in opposite orders, each by more than any stated margin, and it's otherwise too close to tell if one is within that margin. Signs are counted likewise. A percentage is null where the mean size is within the margin. Agreement between methods doesn't show that they're right.", "quantities": [{"quantity": "the reaction's energy, in eV", "methods_and_checks": ["Plane-wave PAW DFT. rev-vdW-DF2 made the structures and vibrations, from starts that learned potentials proposed, and r²SCAN+rVV10, optB88-vdW and RPBE are single points on those structures. optB88-vdW is close kin to rev-vdW-DF2, so their agreement shows little, and RPBE has no dispersion, so it binds large fragments too weakly. A star marks what is adsorbed. Each fragment is alone in its cell on a clean face, where a film that grows is crowded and rough. Energies are electronic, with no zero-point energy unless they say so. Against 9 binding energies of H, O and small molecules on Ru, Rh and Ir, derived from measurements, the mean absolute error was 0.33 eV (29% of the mean size) in rev-vdW-DF2, 0.49 (43%) in r²SCAN+rVV10, 0.33 (29%) in optB88-vdW and 0.29 (25%) in RPBE. In rev-vdW-DF2, all of them were too strong. RPBE's error is mostly that of NH₃ and two alkanes, which it binds too weakly or not at all. In rev-vdW-DF2, 7 differences between them of over 0.2 eV (0.61 on average) were 25% off, and 100% had the right sign. So rev-vdW-DF2 missed our pass mark (0.2 eV and 25%, with differences under 50% off and 85% right in sign). Trends between faces are barely tested. No measured case had a halogen, a precursor or a large ligand, or was on Mo or a compound."], "members": [{"member": "Ir(100)", "rev-vdW-DF2": -0.07, "r²SCAN+rVV10": -0.24, "optB88-vdW": -0.09, "RPBE": 0.14}, {"member": "Ni(111)", "rev-vdW-DF2": -0.65, "r²SCAN+rVV10": -0.62, "optB88-vdW": -0.76, "RPBE": -0.84}, {"member": "Pt(111)", "rev-vdW-DF2": 0.6, "r²SCAN+rVV10": 0.52, "optB88-vdW": 0.57, "RPBE": 0.7}, {"member": "Rh(100)", "rev-vdW-DF2": -0.11, "r²SCAN+rVV10": -0.23, "optB88-vdW": -0.08, "RPBE": 0.01}, {"member": "Rh(111)", "rev-vdW-DF2": -0.28, "r²SCAN+rVV10": -0.32, "optB88-vdW": -0.32, "RPBE": -0.29}], "agreement": {"margin": 0.05, "all methods but RPBE": {"on_each_member's_sign": {"agree": 5, "disagree": 0}, "on_each_pair's_order": {"agree": 9, "disagree": 0, "too_close_to_tell": 1}}, "all methods": {"on_each_member's_sign": {"agree": 3, "disagree": 1, "too_close_to_tell": 1}, "on_each_pair's_order": {"agree": 9, "disagree": 0, "too_close_to_tell": 1}}, "r²SCAN+rVV10 against rev-vdW-DF2": {"on_each_member's_sign": {"agree": 5, "disagree": 0}, "on_each_pair's_order": {"agree": 9, "disagree": 0, "too_close_to_tell": 1}, "mean_difference": -0.076, "mean_absolute_difference_as_percent_of_the_mean_size": 25.7, "mean_absolute_difference_in_changes_between_members_as_percent_of_their_mean_size": 17.7}, "optB88-vdW against rev-vdW-DF2": {"on_each_member's_sign": {"agree": 5, "disagree": 0}, "on_each_pair's_order": {"agree": 9, "disagree": 0, "too_close_to_tell": 1}, "mean_difference": -0.034, "mean_absolute_difference_as_percent_of_the_mean_size": 13.5, "mean_absolute_difference_in_changes_between_members_as_percent_of_their_mean_size": 11.1}, "RPBE against rev-vdW-DF2": {"on_each_member's_sign": {"agree": 3, "disagree": 1, "too_close_to_tell": 1}, "on_each_pair's_order": {"agree": 9, "disagree": 0, "too_close_to_tell": 1}, "mean_difference": 0.046, "mean_absolute_difference_as_percent_of_the_mean_size": 36.8, "mean_absolute_difference_in_changes_between_members_as_percent_of_their_mean_size": 34.3}}}, {"quantity": "the barrier, as the rise from the reactants to the highest of them, the top and the products, in eV", "methods_and_checks": ["Plane-wave PAW DFT. rev-vdW-DF2 made the structures and vibrations, from starts that learned potentials proposed, and r²SCAN+rVV10, optB88-vdW and RPBE are single points on those structures. optB88-vdW is close kin to rev-vdW-DF2, so their agreement shows little, and RPBE has no dispersion, so it binds large fragments too weakly. A star marks what is adsorbed. Each fragment is alone in its cell on a clean face, where a film that grows is crowded and rough. Energies are electronic, with no zero-point energy unless they say so. Against 15 barriers of small molecules on Ru, Rh, Ir and NiAl, derived from measurements (three are those of functionals that match molecular beams, one of them RPBE), the mean absolute error was 0.41 eV (46% of the mean size) in rev-vdW-DF2, 0.50 (55%) in r²SCAN+rVV10, 0.35 (39%) in optB88-vdW and 0.16 (18%) in RPBE. On average rev-vdW-DF2 put the 7 from the gas 0.56 eV (77%) too low, the 5 splittings on the surface 0.29 eV (31%) too low and the 3 recombinations 0.28 eV (22%) too high. In rev-vdW-DF2, 29 differences between them of over 0.2 eV (0.87 on average) were 58% off, and 86% had the right sign. So rev-vdW-DF2 missed our pass mark (0.2 eV and 25%, with differences under 50% off and 85% right in sign). RPBE met it. Trends between faces are barely tested. No measured case had a halogen, a precursor or a large ligand, or was on Mo or a silicide."], "members": [{"member": "Ir(100)", "rev-vdW-DF2": 0.65, "r²SCAN+rVV10": 0.67, "optB88-vdW": 0.58, "RPBE": 0.71}, {"member": "Ni(111)", "rev-vdW-DF2": 0.85, "r²SCAN+rVV10": 0.8, "optB88-vdW": 0.76, "RPBE": 0.69}, {"member": "Pt(111)", "rev-vdW-DF2": 2.25, "r²SCAN+rVV10": 2.38, "optB88-vdW": 2.2, "RPBE": 2.28}, {"member": "Rh(100)", "rev-vdW-DF2": 0.95, "r²SCAN+rVV10": 1.09, "optB88-vdW": 0.85, "RPBE": 0.81}, {"member": "Rh(111)", "rev-vdW-DF2": 1.38, "r²SCAN+rVV10": 1.49, "optB88-vdW": 1.37, "RPBE": 1.41}], "agreement": {"margin": 0.05, "all methods but RPBE": {"on_each_member's_sign": {"agree": 5, "disagree": 0}, "on_each_pair's_order": {"agree": 10, "disagree": 0}}, "all methods": {"on_each_member's_sign": {"agree": 5, "disagree": 0}, "on_each_pair's_order": {"agree": 9, "disagree": 0, "too_close_to_tell": 1}}, "r²SCAN+rVV10 against rev-vdW-DF2": {"on_each_member's_sign": {"agree": 5, "disagree": 0}, "on_each_pair's_order": {"agree": 10, "disagree": 0}, "mean_difference": 0.07, "mean_absolute_difference_as_percent_of_the_mean_size": 7.4, "mean_absolute_difference_in_changes_between_members_as_percent_of_their_mean_size": 13.1}, "optB88-vdW against rev-vdW-DF2": {"on_each_member's_sign": {"agree": 5, "disagree": 0}, "on_each_pair's_order": {"agree": 10, "disagree": 0}, "mean_difference": -0.064, "mean_absolute_difference_as_percent_of_the_mean_size": 5.3, "mean_absolute_difference_in_changes_between_members_as_percent_of_their_mean_size": 5.9}, "RPBE against rev-vdW-DF2": {"on_each_member's_sign": {"agree": 5, "disagree": 0}, "on_each_pair's_order": {"agree": 9, "disagree": 0, "too_close_to_tell": 1}, "mean_difference": -0.036, "mean_absolute_difference_as_percent_of_the_mean_size": 6.9, "mean_absolute_difference_in_changes_between_members_as_percent_of_their_mean_size": 16.4}}}]}